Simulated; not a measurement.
{"formula": "K2ZnS2", "space_group": "Ibam", "property": "electric field gradients and quadrupole couplings", "method": {"name": "r²SCAN+rVV10", "program": "dft", "known_error": "In our tests on 74 crystals, 83 quadrupole couplings of various elements lay typically 10% from the measured ones, and within 25% four times in five, though small ones can be far off."}, "notes": ["The gradients are for atoms at rest. Vzz is the tensor's principal value of largest size. A coupling is the size of eQVzz/h, for the isotope's tabulated quadrupole moment Q (Stone, IAEA, INDC(NDS)-0833, 2021).", "The remaining notes are on the crystal's structure and ground state.", "The gap in r²SCAN+rVV10 is typically 20 to 30% too narrow, by our tests."], "structure": {"cell": {"a": 6.643, "b": 12.581, "c": 6.132}, "sites": [["K", "8j", 0.1677, 0.3542, 0], ["Zn", "4a", 0, 0, 0.25], ["S", "8j", 0.1896, 0.1028, 0]], "relaxed_in": "r²SCAN+rVV10", "starting_structure": "a calculated one from the Materials Project"}, "values": {"sites": {"K": {"Vzz_1e21_V_per_m2": -1.36, "asymmetry": 0.61, "isotope": "39K", "quadrupole_coupling_size_MHz": 1.98, "highest_NQR_line_MHz": 1.05}, "Zn": {"Vzz_1e21_V_per_m2": -1.18, "asymmetry": 0.34, "Vzz_axis": "along c", "isotope": "67Zn", "quadrupole_coupling_size_MHz": 3.49, "highest_NQR_line_MHz": 1.03}, "S": {"Vzz_1e21_V_per_m2": -5.86, "asymmetry": 0.05, "isotope": "33S", "quadrupole_coupling_size_MHz": 9.84, "highest_NQR_line_MHz": 4.92}}}, "ground_state": {"method": "r²SCAN+rVV10", "program": "dft", "energy_above_hull_meV_per_atom": 0, "magnetic_order": "none"}, "run_times": {"this_property": ["r²SCAN+rVV10 single point with electric field gradients (10 atoms, 147 k-points): 18 s on 4 vCPUs (Intel Xeon)."]}}